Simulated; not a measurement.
{"formula": "Sc8Fe2Au", "space_group": "C2/m", "property": "a calculation that gave no result", "of": {"calculation": "a calculation of field gradients", "settings": {"element": "Au", "spin_orbit": false}}, "method": {"name": "a calculation of field gradients, for the crystal as relaxed in r²SCAN", "program": "dft"}, "notes": ["The remaining notes are on the crystal's structure and ground state.", "r²SCAN puts the magnetic metals Cr, Fe and Co too low in energy beside many of their compounds, so one that has been made can seem unstable, most of all where that element is among its competing phases.", "r²SCAN can give a metal moments that are too large, or that the real one lacks, and can choose the wrong order."], "structure": {"cell": {"a": 8.017, "b": 12.107, "c": 4.955, "beta": 105.76}, "sites": [["Sc", "4g", 0, 0.234, 0], ["Sc", "4i", 0.3725, 0, 0.1918], ["Sc", "8j", 0.1974, 0.1321, 0.5888], ["Fe", "4h", 0, 0.3151, 0.5], ["Au", "2a", 0, 0, 0]], "relaxed_in": "r²SCAN", "starting_structure": "a calculated one from the Alexandria database"}, "ground_state": {"method": "r²SCAN", "program": "dft", "energy_above_hull_meV_per_atom": 162, "magnetic_order": "antiferromagnetic"}, "notes_on_the_results": {"notes": ["The electrons settled in another state when they were calculated again."]}, "run_times": {"this_calculation": ["r²SCAN single point with electric field gradients, 3 runs (22 atoms, 441 k-points, spin-polarised, 800 eV cutoff): 62 to 91 min each on 16 vCPUs (AMD EPYC), summing to 3.9 h."]}}